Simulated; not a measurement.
{"material": "amorphous Ge₂₃Te₆₆Se₁₁", "nominal_atomic_percent": {"Ge": 23.0, "Se": 11.0, "Te": 66.0}, "how_its_cells_were_made": "A learned potential (a NEP) cooled 6 melts of about 100 atoms (starting temperature 1200 K) at 0.7 K/ps, under 0.3 GPa, and another, PET-MAD, annealed them. VASP, in r²SCAN+rVV10 without spin, then relaxed each glass's atoms and volume at 0 K. The melts were cooled under a load, which was chosen to bring six trial glasses near their measured densities. So fast a quench leaves more disorder than a real glass has, and the composition may really crystallise or unmix.", "cell": "Number 1 of 6. One cell's values scatter about the glass's.", "atoms_in_the_cell": {"Ge": 23, "Se": 11, "Te": 66}, "structure": {"method": "A learned potential's quench, last relaxed in r²SCAN+rVV10 by our DFT code.", "cubic_cell_side_angstrom": 15.048, "positions_angstrom": {"Ge": [[10.32, 13.19, 1.1], [10.25, 14.76, 8.27], [8.96, 4.61, 14.4], [7.11, 1.31, 13.26], [13.94, 12.78, 5.26], [11.53, 0.92, 3.33], [10.13, 5.19, 12.3], [7.89, 0.49, 5.06], [11.8, 9.95, 0.96], [8.6, 11.64, 9.41], [5.22, 13.1, 13.49], [6.61, 8.28, 8.1], [12.25, 14.62, 5.32], [4.3, 11.24, 1.41], [12.35, 12.35, 12.76], [13.74, 0.16, 10.39], [3.41, 6.94, 9.88], [5.71, 9.97, 10.02], [6.4, 6.28, 11.72], [4.03, 14.71, 14.91], [0.96, 2.23, 13.04], [12.16, 1.2, 8.73], [14.29, 9.81, 3.94]], "Se": [[10.89, 11.43, 2.6], [13.01, 10.65, 5.79], [13.29, 1.29, 6.62], [10.65, 13.29, 6.47], [5.79, 11.08, 14.58], [10.2, 12.59, 13.88], [7.29, 14.03, 12.89], [9.65, 13.6, 10.25], [5.18, 5.17, 10.0], [11.98, 14.9, 1.26], [7.62, 10.69, 11.35]], "Te": [[2.16, 11.06, 5.69], [5.56, 5.2, 5.83], [4.95, 1.78, 7.51], [13.63, 12.83, 9.34], [0.21, 12.12, 3.09], [0.74, 9.96, 11.43], [8.26, 1.22, 7.53], [3.79, 7.74, 0.56], [2.51, 14.58, 5.28], [8.8, 6.96, 10.93], [1.39, 8.51, 4.71], [7.98, 9.64, 6.22], [9.9, 8.76, 14.57], [4.56, 7.5, 3.21], [12.55, 7.43, 10.12], [7.75, 13.05, 4.17], [12.92, 8.16, 2.5], [10.1, 5.37, 1.58], [3.84, 12.29, 11.38], [7.77, 6.42, 2.57], [0.56, 1.01, 3.78], [7.82, 13.83, 1.58], [1.43, 5.69, 11.58], [14.5, 4.55, 8.45], [13.12, 15.01, 12.89], [4.83, 8.35, 12.04], [13.09, 2.99, 3.06], [11.2, 3.61, 8.89], [2.15, 9.93, 0.7], [3.95, 13.69, 2.21], [4.53, 14.28, 9.24], [2.14, 4.94, 7.84], [4.37, 7.64, 6.78], [2.89, 10.1, 8.24], [3.15, 4.66, 3.6], [11.82, 10.05, 10.79], [7.98, 9.03, 1.38], [10.22, 9.84, 8.43], [2.28, 2.17, 6.9], [13.92, 3.04, 14.39], [5.2, 1.97, 14.95], [13.64, 6.04, 6.22], [0.55, 13.44, 7.29], [11.62, 4.64, 5.0], [4.32, 1.48, 10.84], [6.49, 5.35, 14.21], [2.99, 3.95, 13.16], [12.48, 6.28, 12.62], [5.57, 1.66, 4.73], [1.33, 13.0, 12.31], [1.46, 0.09, 14.61], [9.21, 2.09, 3.51], [9.71, 6.84, 6.17], [7.05, 2.35, 10.91], [0.01, 5.4, 0.35], [13.76, 10.96, 14.61], [5.38, 10.26, 3.55], [0.46, 8.79, 8.9], [2.1, 2.1, 1.81], [0.4, 7.76, 13.24], [7.73, 5.77, 7.69], [9.34, 1.99, 14.45], [10.36, 2.71, 11.44], [0.85, 1.69, 10.47], [6.84, 11.97, 7.46], [0.63, 5.6, 3.17]]}}, "density": {"method": "The volume that VASP's r²SCAN+rVV10 gave after the learned potential's quench.", "known_error": "It was about 4% under the measured density in 32 chalcogenide glasses and films.", "g_per_cm3": 5.34}, "thermal_conductivity": {"method": "Calculated by the harmonic theory of Allen and Feldman, in r²SCAN+rVV10 without spin, by our plane-wave PAW DFT code. That relaxed the cell's atoms again at its volume, to 0.003 eV/Å, and found its force constants by perturbation theory, at 300 eV and Γ. They were interpolated to 4×4×4 wavevectors. The long-ranged forces of the Born charges are left out in this cell, where the filled and empty levels at that k-point, which may be a defect's, lie within 0.5 eV, and the levels there are smeared by 0.05 eV. A mode's diffusivity sums its couplings to the others by the heat flux, and we gave that sum's delta function a Gaussian's standard deviation of 0.28 meV, which is four spacings of the lower half of the modes. The modes have Bose–Einstein statistics, and the structure is frozen at every temperature. Anharmonicity, the long free paths of sound waves, any electrons' heat and a film's interfaces are left out.", "known_error": "It usually reads low, and it failed its check on changes. For about 35 chalcogenide glasses and films at room temperature, it gave a median of about 0.75 of the measured value, and 0.6 to 1.15 for eight in ten. Most bulk selenides read about 0.7, as did Ge₂Sb₂Te₅, the best-measured film, while one laboratory's films and two Te-rich glasses mostly read high. It followed the changes among bulk Ge–Ga–Se glasses, but among like tellurides it did worse than assuming none. Other temperatures are unchecked, and many such glasses soften or crystallise below 600 K.", "at_300_k_w_per_m_k": 0.13, "along_x_y_and_z_at_300_k_w_per_m_k": [0.134, 0.138, 0.119], "by_temperature_w_per_m_k": {"100 K": 0.124, "150 K": 0.128, "200 K": 0.129, "250 K": 0.13, "300 K": 0.13, "400 K": 0.131, "500 K": 0.131, "600 K": 0.131}}, "run_times": ["r²SCAN+rVV10 relaxation, perturbation theory and Allen–Feldman sums in our DFT code (100 atoms): 2,879 s on 16 vCPUs (AMD EPYC)."]}